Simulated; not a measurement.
{"formula": "SrSI", "space_group": "C2/m", "property": "effective masses", "method": {"name": "r²SCAN+rVV10 without spin–orbit coupling or phonons, as the bare bands' conductivity masses, averaged over each edge's carriers at 300 K", "program": "The DFT code and BoltzTraP2 26.3.1", "known_error": "In our tests against HSE06 with spin–orbit coupling, r²SCAN's mean masses were 8% off for the electrons of 12 semiconductors and 13% off for the holes of nine, which were mostly too light."}, "notes": ["The layers lie in the ab plane.", "A carrier's mass is the harmonic mean over directions.", "The distance to the next band is the least at one k-point, among the states within 0.1 eV of the edge.", "Spin–orbit coupling on its heavy atoms can change the masses markedly.", "Coordinates of k are in the reciprocal axes of the conventional cell.", "The remaining notes are on the crystal's structure and ground state.", "The gap in r²SCAN+rVV10 is typically 20 to 30% too narrow, by our tests."], "structure": {"cell": {"a": 7.777, "b": 5.173, "c": 10.979, "beta": 104.99}, "sites": [["Sr", "4i", 0.1665, 0, 0.3176], ["S", "4i", 0.4376, 0, 0.5757], ["I", "4i", 0.254, 0, 0.8465]], "relaxed_in": "r²SCAN+rVV10", "starting_structure": "a calculated one from the Alexandria database"}, "values": {"electron_mass_mₑ": 2.6, "electron_masses_by_direction_mₑ": {"along b": 1.8, "at 5° from [10−1]": 2.0, "at 15° from [101]": 12}, "electron_mass_within_layers_mₑ": 2.3, "electron_density_of_states_mass_mₑ": 4.2, "effective_density_of_conduction_states_at_300_K_per_cm3": 2.2e+20, "conduction_bottom_at": "zone-boundary point k = (1, 0, −0.5)", "distance_to_the_next_conduction_band_eV": 0.66, "hole_mass_mₑ": 1.8, "hole_masses_by_direction_mₑ": {"at 11° from the normal to the ab plane": 1.4, "at 11° from a": 2.0, "along b": 2.2}, "hole_mass_within_layers_mₑ": 2.1, "hole_density_of_states_mass_mₑ": 4.0, "effective_density_of_valence_states_at_300_K_per_cm3": 2e+20, "valence_top_at": "zone-boundary point k = (0.5, 0.5, −0.5)", "distance_to_the_next_valence_band_eV": 0.07}, "ground_state": {"method": "r²SCAN+rVV10", "program": "dft", "energy_above_hull_meV_per_atom": 34, "magnetic_order": "none"}, "run_times": {"this_property": ["r²SCAN+rVV10 single point with band energies (6 atoms, 42 k-points, bands at 86 k-points): 18 s on 4 vCPUs (Intel Xeon).", "r²SCAN+rVV10 single point with band energies, 4 runs (6 atoms, 42 k-points): from 6 s (bands at 320 k-points) to 25 s (bands at 269 k-points) on 16 vCPUs, summing to 59 s.", "BoltzTraP2, band interpolation and Boltzmann transport (6 atoms, 3 bands, 619 irreducible k-points): 6 s on 4 vCPUs (AMD EPYC).", "Together these used 17 vCPU-minutes."]}}